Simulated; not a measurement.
{"reaction": "SeMe(NEt2) → SeMe + NEt2", "what": "Loss of NEt2 from (diethylamido)(methyl)selenium as a radical, in the gas", "ligands": {"Me": "methyl", "NEt2": "diethylamido"}, "about": "Each species is calculated as one uncharged molecule in vacuum, in its lowest form found, whatever its form in a real solid, liquid or vapour. Molecules are chosen to fill series, and some have never been made.", "series": ["Loss of NEt2 from MMe(NEt2) as a radical, in the gas", "Loss of X from SeMeX as a radical, in the gas", "Loss of NEt2 from Se(NEt2)Z as a radical, in the gas"], "method": {"program": "The DFT code, in Gaussian basis sets, with all electrons and scalar relativity (X2C).", "structures": "Shapes, conformers and spins were searched with the learned potential OrbMol-v2. The lowest few of each spin were then relaxed in PBE0-D3(BJ), which also gave the harmonic vibrations. That used x2c-TZVPPall on C and H, and the energies' basis on other atoms.", "energies": "Single points on those structures, each with a search for lower electronic states, in x2c-TZVPPall (quadruple zeta from K on) with added diffuse functions, and with no counterpoise correction. Open shells are unrestricted, and so is a singlet where that lowers it. Each species has the spin that is lowest in ωB97M-V, which is the main method. ωB97M(2) is a double hybrid.", "CCSD(T)": "On restricted Hartree–Fock orbitals, in x2c-TZVPPall, plus MP2's change on going to x2c-QZVPPall with added diffuse functions. Hf to Hg instead have cc-pwCVTZ-PP and cc-pwCVQZ-PP, with core potentials. The valence is correlated, with any shells just under it, and the rest is frozen. It isn't extrapolated to a complete basis.", "thermal_terms": "An ideal gas at 1 bar, of rigid rotors with PBE0-D3(BJ)'s unscaled harmonic vibrations. The entropy of modes under about 100 cm⁻¹ is damped by Grimme's formula. Only one conformer counts, so entropies and free energies of floppy molecules are rough. All the methods share these terms, and the spin–orbit shift.", "charges_and_bond_orders": "Intrinsic charges and spin populations come from the DFT code's own form of intrinsic atomic orbitals, and bond orders are Wiberg–Mayer indices in similar orbitals.", "spin_orbit_coupling": "Only degenerate radicals' first-order lowering is counted, from their PBE0 orbitals, or for a free atom from the DFT code's built-in PBE atom."}, "check_against_measurements": "This reaction counts as unchecked, as the check had too few cases like it. On 36 measured main-group bond enthalpies (nearly all to H, halogens or alkyls, and none of them to Ga or In), ωB97M-V is off by a mean of 10 kJ/mol (3.1%), and passes the marks that were set beforehand.", "check_of_the_search": "Of 139 random reactions that were searched again, with 2.5 times the effort and other random starts, 0 of 263 species and 2 of 32 saddles came out over 4 kJ/mol lower. The largest fall in a barrier was 41 kJ/mol (13%). The reaction enthalpies moved by a mean of 0.1 kJ/mol (0.04%). That leaves out 1 whose repeat hadn't ended.", "products_less_reactants": {"enthalpy_at_298_K_kJ_per_mol": {"ωB97M-V": 191.9, "PBE0-D3(BJ)": 189.2, "r²SCAN-D4": 175.3, "ωB97M(2)": 206.5, "CCSD(T)": 203.0}, "agreement": "The 5 values agree on its sign. They span 31 kJ/mol, or 16% of ωB97M-V's.", "its_parts_kJ_per_mol": {"ωB97M-V electronic energy": 217.1, "spin–orbit shift": -10.4, "PBE0-D3(BJ) zero-point energy": -17.3, "heating to 298 K": 2.5}, "PBE0-D3(BJ)_entropy_at_298_K_J_per_mol_K": 178, "ωB97M-V_Gibbs_energy_at_1_bar_kJ_per_mol": {"298 K": 139, "500 K": 102, "700 K": 66}, "D3(BJ)_dispersion's_part_of_PBE0's_value_kJ_per_mol": 17.6}, "the_broken_bond_in_PBE0-D3(BJ)": {"ligand": "NEt2", "distances_Å": {"Se–N": 1.847}, "bond_order": 0.95, "relaxed_force_constant_N_per_m": 271, "ligand's_intrinsic_charge_e": -0.19, "ligand's_Bader_charge_e": -0.34, "electronic_energy_to_part_the_unrelaxed_fragments_kJ_per_mol": 223, "their_relaxation_afterwards_kJ_per_mol": {"the rest": 0, "the ligand": -9}}, "ceilings_on_the_rate": {"method": "A rough ceiling, as no path was searched: the equilibrium constant, times the rate at which the two products would rejoin if every collision of hard spheres 5 Å across did so, and at most kT/h. A barrier to rejoining, a change of spin or the need to line up makes the real rate lower, perhaps by powers of ten. It's the forward rate alone, in the high-pressure limit, so a small molecule at a reactor's pressure can be far slower, and a surface far faster. The rates aren't checked against measurements, and an error of 10 kJ/mol changes one 8-fold at 300 °C. The methods share their entropies, whose error can be tenfold too, and isn't in the spread.", "200 °C": {"log10_of_the_rate_per_s": {"ωB97M-V": -2.0, "PBE0-D3(BJ)": -1.8, "r²SCAN-D4": -0.2, "ωB97M(2)": -3.7, "CCSD(T)": -3.3}, "spread_across_methods_in_powers_of_ten": 3.4, "in_ωB97M-V": {"set_by": "the products' parting", "ΔH_kJ_per_mol": 191, "log10_of_the_prefactor_of_exp(−ΔH/RT)_per_s": 19.0}}, "300 °C": {"log10_of_the_rate_per_s": {"ωB97M-V": 1.6, "PBE0-D3(BJ)": 1.9, "r²SCAN-D4": 3.1, "ωB97M(2)": 0.3, "CCSD(T)": 0.6}, "spread_across_methods_in_powers_of_ten": 2.8, "in_ωB97M-V": {"set_by": "the products' parting", "ΔH_kJ_per_mol": 190, "log10_of_the_prefactor_of_exp(−ΔH/RT)_per_s": 19.0}}, "400 °C": {"log10_of_the_rate_per_s": {"ωB97M-V": 4.2, "PBE0-D3(BJ)": 4.4, "r²SCAN-D4": 5.5, "ωB97M(2)": 3.1, "CCSD(T)": 3.3}, "spread_across_methods_in_powers_of_ten": 2.4, "in_ωB97M-V": {"set_by": "the products' parting", "ΔH_kJ_per_mol": 190, "log10_of_the_prefactor_of_exp(−ΔH/RT)_per_s": 18.9}}}, "species": [{"species": "SeMe(NEt2)", "name": "(diethylamido)(methyl)selenium", "formula": "C5H13NSe", "spin": "singlet", "starts_relaxed": {"by the learned potential": 32, "by DFT, until clearly higher": 3}, "in_PBE0-D3(BJ)": {"bonds_to_the_centre": [{"ligand": "Me", "count": 1, "distances_Å": {"Se–C": 1.951}, "bond_order": 0.97, "relaxed_force_constant_N_per_m": 241, "ligand's_intrinsic_charge_e": -0.1}, {"ligand": "NEt2", "count": 1, "distances_Å": {"Se–N": 1.847}, "bond_order": 0.95, "relaxed_force_constant_N_per_m": 271, "ligand's_intrinsic_charge_e": -0.19}], "angles_degrees": {"C–Se–N": [102]}, "centre's_charge_e": {"intrinsic": 0.29, "Bader": 0.45}, "dipole_moment_D": 1.7, "highest_filled_level_eV": -6.13, "orbital_gap_eV": 5.81, "zero_point_energy_kJ_per_mol": 462.2, "entropy_at_298_K_J_per_mol_K": 413, "strongest_harmonic_infrared_bands_[cm⁻¹,km/mol]": [[1400, 38], [2959, 110], [3051, 50], [3055, 50], [3131, 44]], "atoms_Å": "Se 0.000 0.000 0.000; C 0.456 1.650 -0.936; H -0.134 1.763 -1.844; H 0.201 2.451 -0.243; H 1.520 1.696 -1.160; C -1.936 -1.578 -2.079; C -0.493 -1.283 -2.422; N 0.391 -1.290 -1.263; C 1.795 -1.358 -1.645; C 2.726 -1.655 -0.491; H -2.360 -0.803 -1.441; H -2.015 -2.531 -1.554; H -2.532 -1.633 -2.992; H -0.422 -0.339 -2.986; H -0.119 -2.064 -3.093; H 2.121 -0.444 -2.168; H 1.869 -2.167 -2.380; H 2.417 -2.567 0.022; H 2.732 -0.845 0.238; H 3.744 -1.792 -0.861"}}, {"species": "SeMe", "name": "methylselenium", "formula": "CH3Se", "spin": "doublet", "⟨S²⟩_in_ωB97M-V": 0.753, "starts_relaxed": {"by the learned potential": 16, "by DFT, until clearly higher": 3}, "in_PBE0-D3(BJ)": {"bonds_to_the_centre": [{"ligand": "Me", "count": 1, "distances_Å": {"Se–C": 1.932}, "bond_order": 1.06, "relaxed_force_constant_N_per_m": 264, "ligand's_intrinsic_charge_e": -0.04}], "centre's_charge_e": {"intrinsic": 0.04, "Bader": 0.06}, "centre's_intrinsic_spin_population": 0.99, "dipole_moment_D": 1.49, "highest_filled_level_eV": -6.3, "orbital_gap_eV": 2.54, "zero_point_energy_kJ_per_mol": 92.3, "entropy_at_298_K_J_per_mol_K": 254, "strongest_harmonic_infrared_bands_[cm⁻¹,km/mol]": [[520, 29], [1366, 6], [1459, 12], [3056, 5], [3144, 7]], "atoms_Å": "Se 0.000 0.000 0.000; C -0.362 -0.458 -1.841; H -1.317 -0.046 -2.160; H 0.434 0.002 -2.432; H -0.327 -1.535 -1.984"}}, {"species": "NEt2", "name": "diethylaminyl radical", "formula": "C4H10N", "smiles": "CC[N]CC", "spin": "doublet", "⟨S²⟩_in_ωB97M-V": 0.754}], "run_times": ["search over shapes, conformers and spins, with the learned potential OrbMol-v2, 3 runs (5 to 20 atoms): 17 to 91 s each on 4 vCPUs (AMD EPYC).", "PBE0-D3(BJ) relaxations and vibrations, in the DFT code (20 atoms): 237 s on 8 vCPUs (AMD EPYC).", "single points in four functionals, with PBE0's charges and bond orders, in the DFT code (20 atoms): 111 s on 8 vCPUs (AMD EPYC).", "PBE0-D3(BJ) relaxations and vibrations, in the DFT code, 2 runs (5 to 15 atoms): 48 to 79 s each on 4 vCPUs (AMD EPYC).", "single points in four functionals, with PBE0's charges and bond orders, in the DFT code, 2 runs (5 to 15 atoms): 34 to 64 s each on 4 vCPUs (AMD EPYC).", "CCSD(T) in a triple-zeta basis, and MP2 in a quadruple-zeta one, in the DFT code, 2 runs (15 to 20 atoms): 129 to 369 s each on 16 vCPUs (AMD EPYC).", "CCSD(T) in a triple-zeta basis, and MP2 in a quadruple-zeta one, in the DFT code (5 atoms): 53 s on 4 vCPUs (AMD EPYC).", "PBE0-D3(BJ) single points of the two unrelaxed fragments, in the DFT code (5 atoms): 12 s on 4 vCPUs (AMD EPYC)."]}